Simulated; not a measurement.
{"formula": "Y3TiFe8", "space_group": "R3m", "property": "electric field gradients and quadrupole couplings", "method": {"name": "r²SCAN", "program": "dft", "known_error": "In our tests on 74 crystals, none a known magnet or with a U, 83 quadrupole couplings lay typically 10% from the measured ones, but small ones can be far off, and in four salts with nearly degenerate d orbitals Fe's Mössbauer splittings were mostly 1.6 to 3 times too large."}, "notes": ["The gradients are for atoms at rest. Vzz is the tensor's principal value of largest size. A coupling is the size of eQVzz/h, for the isotope's tabulated quadrupole moment Q (Stone, IAEA, INDC(NDS)-0833, 2021). A site's number counts its element's sites in the structure's order.", "The gradients are those of the magnetic state, whose order, uneven filling of the orbitals or slight distortion can give a site a gradient or an asymmetry that the structure's symmetry forbids. Where it makes a site's atoms differ, the largest is given. An NQR line leaves out the hyperfine field of that order, which would split it.", "The remaining notes are on the crystal's structure and ground state.", "r²SCAN puts the magnetic metals Cr, Fe and Co too low in energy beside many of their compounds, so one that has been made can seem unstable, most of all where that element is among its competing phases.", "r²SCAN can give a metal moments that are too large, or that the real one lacks, and can choose the wrong order."], "structure": {"cell": {"a": 5.12, "c": 25.075}, "sites": [["Y", "3a", 0, 0, 0], ["Y", "3a", 0, 0, 0.1264], ["Y", "3a", 0, 0, 0.5038], ["Ti", "3a", 0, 0, 0.6276], ["Fe", "3a", 0, 0, 0.3137], ["Fe", "3a", 0, 0, 0.8142], ["Fe", "9b", 0.1663, 0.8337, 0.8994], ["Fe", "9b", 0.1679, 0.8321, 0.3949]], "relaxed_in": "r²SCAN", "starting_structure": "a calculated one from the Alexandria database"}, "values": {"sites": {"Y1": {"Vzz_1e21_V_per_m2": 2.06, "asymmetry": 0.0}, "Y2": {"Vzz_1e21_V_per_m2": -0.53, "asymmetry": 0.0}, "Y3": {"Vzz_1e21_V_per_m2": -1.88, "asymmetry": 0.0}, "Ti": {"Vzz_1e21_V_per_m2": -0.56, "asymmetry": 0.0, "Vzz_axis": "along c (towards a neighbouring Y)", "isotope": "49Ti", "quadrupole_coupling_size_MHz": 3.33, "highest_NQR_line_MHz": 0.714}, "Fe1": {"Vzz_1e21_V_per_m2": -6.91, "asymmetry": 0.0}, "Fe2": {"Vzz_1e21_V_per_m2": -4.99, "asymmetry": 0.0}, "Fe3": {"Vzz_1e21_V_per_m2": -6.02, "asymmetry": 0.02}, "Fe4": {"Vzz_1e21_V_per_m2": -5.81, "asymmetry": 0.08}}}, "ground_state": {"method": "r²SCAN", "program": "dft", "energy_above_hull_meV_per_atom": 47, "magnetic_order": "ferrimagnetic"}, "notes_on_the_results": {"notes": ["At Y1, Y2, Y3, Fe1, Fe2, Fe3 and Fe4, a coarser mesh of k-points may change the gradient by up to a quarter, or by 0.04 × 10²¹ V/m² where it is small."]}, "run_times": {"this_property": ["r²SCAN single point with electric field gradients, 2 runs (12 atoms, spin-polarised): 39 s (500 k-points) and 88 s (1,323 k-points) on 16 vCPUs (AMD EPYC)."]}}